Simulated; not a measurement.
{"material": "amorphous B₅₉Mg₂₄Ge₁₇ oxide", "family": "silicate glasses and oxynitrides", "design": {"base": "B", "second": "Ge", "second_percent": 17, "third": "Mg", "third_percent": 24, "fourth": null, "fourth_percent": 0, "nitrogen": 0}, "nominal_atomic_percent": {"B": 23.94, "Ge": 6.9, "Mg": 9.74, "O": 59.43}, "method": "The learned potential PET-MAD-S 1.6 cooled 6 melts of about 101 atoms (starting temperature 2900 to 3300 K) at 80 to 91 K/ps, with its pressure corrected to DFT's, to 45% of their starting temperature, and then to 300 K in a few ps. r²SCAN+rVV10 then relaxed each glass's atoms and volume at 0 K. Springs kept the hot anions from pairing. So fast a quench leaves more disorder than a real glass has, and the composition may really crystallise or unmix. VASP then calculated the cells in r²SCAN+rVV10 at one k-point, without spin. A cell counts as relaxed if no force is over 0.15 eV/Å. A learned potential proposes how the ions follow a strain or a field, and directions in which it slides are pinned. That can leave one cell's modulus a fifth too high. The moduli are Voigt's averages, an upper bound. Neighbours are counted within 1.32 times the cation's usual distance to its three nearest anions, and their means are over the cations. The mean bond length averages each kind of bond's median. The formation energy is from the elements' crystals and molecules, whose runs had their own cutoff and k-meshes, with no correction. The electrons' responses are plain r²SCAN's. The spectrum is of independent electrons on a finer mesh, with the empty bands raised by HSE06's shift. Tauc's line is fitted where α is 30,000 to 200,000 per cm, and no gap is given where it ends well below the cells' lowest transitions. The index is at 633 nm, from ε∞ in a finite field, with that spectrum's dispersion.", "check_against_measurements": {"summary": "Against measurements on dense films and bulk glasses of oxides and oxynitrides, this method's mean error, and its root-mean-square error in a change, were: density 1% low and 5% (45 cases); Young's modulus 18% low and 21% (29 cases); index 1% high and 3% (34 cases); dielectric constant κ 3% low and 37% (76 cases); Tauc gap 13% low and 23% (31 cases, and 1 with no value). Over amorphous materials of all sorts, they were 1% high and 2% for 50 bond lengths, and 1% high and 13% for 53 coordination numbers. No formation energy or thermal conductivity was compared.", "properties": {"density": {"bar": "met", "least_change_taken_as_resolved": "12%"}, "Young's modulus": {"bar": "missed, with an error in a change of 21% (23% among films), against a bar of 11% and 64% for predicting no change", "least_change_taken_as_resolved": "26%"}, "refractive index": {"bar": "missed, with an error in a change of 4.1% among films, against a bar of 3.5% and 19% for predicting no change", "least_change_taken_as_resolved": "7%"}, "dielectric constant κ": {"bar": "missed, with an error in a change of 37% (45% among films), against a bar of 15% and 90% for predicting no change", "least_change_taken_as_resolved": "57%"}, "Tauc gap": {"bar": "missed, with an error in a change of 23%, against a bar of 9% and 39% for predicting no change", "least_change_taken_as_resolved": "26%"}, "mean bond length": {"bar": "missed, with an error in a change of 2.7% among films, against a bar of 2% and 22% for predicting no change", "least_change_taken_as_resolved": "4%"}, "mean coordination number": {"bar": "missed, with an error in a change of 13% (15% among films), against a bar of 10% and 69% for predicting no change", "least_change_taken_as_resolved": "17%"}}}, "density_g_per_cm3": {"mean": 2.65, "standard_error": 0.05, "cells": 6}, "youngs_modulus_gpa": {"mean": 51.465, "standard_error": 2.236, "cells": 5}, "refractive_index": {"mean": 1.559, "standard_error": 0.016, "cells": 4}, "static_dielectric_constant": {"mean": 5.425, "standard_error": 0.256, "cells": 4}, "tauc_gap_ev": {"mean": 5.534, "standard_error": 0.127, "cells": 4}, "mean_coordination": {"mean": 3.743, "standard_error": 0.017, "cells": 6}, "mean_bond_length_angstrom": {"mean": 1.665, "standard_error": 0.002, "cells": 6}, "formation_energy_ev_per_atom": {"mean": -2.447, "standard_error": 0.004, "cells": 6}, "reuss_lower_bound_on_youngs_modulus_gpa": 43.343, "neighbours": {"B": {"O": {"number": 3.083, "median_distance_angstrom": 1.378}}, "Ge": {"O": {"number": 4.167, "median_distance_angstrom": 1.762}}, "Mg": {"O": {"number": 5.051, "median_distance_angstrom": 2.036}}, "O": {"B": {"number": 1.237, "median_distance_angstrom": 1.378}, "Ge": {"number": 0.487, "median_distance_angstrom": 1.762}, "Mg": {"number": 0.83, "median_distance_angstrom": 2.036}}}, "spectrum": {"note": "Near and below the gap it includes the defect states that so fast a quench leaves.", "photon_energy_ev": [4.5, 5.0, 5.5, 6.0, 6.5, 7.0, 7.5, 8.0, 8.5], "epsilon_2": [0.0, 0.001, 0.013, 0.061, 0.14, 0.274, 0.486, 0.643, 0.803]}, "notes_on_the_results": {"remarks": ["Cell 5 gave no elastic constants. They came out unstable, which this method's noise can cause.", "HSE06's highest filled and lowest empty levels at Γ, which may be a defect's, lie 5.16, 5.36, 4.85, 5.28 eV apart in the cells. It puts the six levels on each side of the gap 1.32 eV further apart, on average, than r²SCAN does.", "Tauc's line is fitted to the cells' mean r²SCAN spectrum of independent electrons, raised by that much, where α is 30,000 to 200,000 cm⁻¹. α first reaches 10,000 cm⁻¹ at 5.95 eV and 100,000 cm⁻¹ at 7.50 eV.", "The cells' own indices are 1.602, 1.542, 1.529, 1.562, and those cells' mean density is 2.638 g/cm³."]}, "run_times": ["melt and quench on the learned potential PET-MAD-S 1.6 (with VASP's single points, to correct its pressure), 6 runs (99 to 101 atoms): 6,198 to 7,380 s each on 4 vCPUs (AMD EPYC).", "r²SCAN+rVV10 relaxation in VASP, 6 runs (99 to 101 atoms): 371 to 1,265 s each on 16 vCPUs (AMD EPYC, Intel Xeon).", "r²SCAN response to a field in VASP, 4 runs (99 to 101 atoms): 863 to 1,599 s each on 16 vCPUs (AMD EPYC, Intel Xeon).", "r²SCAN+rVV10 force constants in VASP, 4 runs (99 to 101 atoms): 866 to 1,182 s each on 16 vCPUs (AMD EPYC).", "r²SCAN+rVV10 elastic constants in VASP, 5 runs (99 to 101 atoms): 1,508 to 2,894 s each on 16 vCPUs (AMD EPYC, Intel Xeon).", "HSE06 levels in VASP, 4 runs (99 to 101 atoms): 130 to 218 s each on 16 vCPUs (AMD EPYC, Intel Xeon).", "r²SCAN optical spectrum in VASP, 4 runs (99 to 101 atoms): 595 to 674 s each on 16 vCPUs (AMD EPYC).", "r²SCAN response to a field in VASP (again, by damped steps, as the Born charges had missed their sum rule), 2 runs (99 to 101 atoms): 1,127 to 1,203 s each on 16 vCPUs (Intel Xeon).", "r²SCAN+rVV10 elastic constants in VASP, with no result: 2,852 s on 16 vCPUs (AMD EPYC)."]}